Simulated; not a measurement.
{"formula": "Cu2HgSnS4", "space_group": "Pmn2_1", "property": "Seebeck coefficient against doping and temperature", "of": {"carriers": "electrons"}, "method": {"name": "Boltzmann equation at a constant relaxation time, on HSE06's bands with spin–orbit coupling, as our own script fitted them to its levels and r²SCAN's", "program": "The DFT code and BoltzTraP2 26.3.1", "known_error": "In our tests on five undoped semimetals at 300 K, it had the wrong sign in two, and missed the measured coefficients by 8 to 79 μV/K, while it gave another, Fe₂VAl, a false gap of about 1 eV. In later tests with the DFT code on ScAs and WSi₂, whose bands overlap by over 1 eV, it had the right signs, and missed their small coefficients by up to 7 μV/K. In our tests on 16 doped crystals with gaps under 1 eV in r²SCAN, it missed 66 measured coefficients by 20 μV/K in the median, and nine in ten by under 70."}, "notes": ["BoltzTraP2 interpolated the bands from 121 k-points that symmetry leaves distinct, and misses further points near the edges by about 2 meV.", "Each mass is that of one parabolic band with as many electrons and the same conductivity or Seebeck coefficient. Those are of the electrons alone, and count the undoped crystal's own among them.", "The values without an axis are for grains of all orientations side by side.", "While one sign of carrier conducts, the coefficient depends on how the relaxation time changes with energy, and not on its length. The second set of values has scattering in proportion to the density of states, which in doped crystals missed measurements by more, nearly always falling short, and sometimes had the wrong sign.", "The highest power factor is sought among the dopings of 10¹⁷ to 10²¹ per cm³ that give the coefficient the carriers' own sign, and leave the Fermi level within 0.5 eV of the gap.", "Doping only moves the Fermi level in the static crystal's bands, which is crude at 10²¹ per cm³. Phonon drag and polarons are left out, and whether the crystal can be so doped or so heated isn't calculated.", "The remaining notes are on the crystal's structure and ground state.", "r²SCAN puts Cu's and Ag's filled d levels too high, so such a compound's gap is typically 0.6 to 1.1 eV too narrow, and can close."], "caution": "Some of these results are doubtful; see the notes after them.", "structure": {"cell": {"a": 7.854, "b": 6.737, "c": 6.45}, "sites": [["Cu", "4b", 0.2501, 0.1647, 0], ["Hg", "2a", 0, 0.3379, 0.5069], ["Sn", "2a", 0, 0.6733, 1.0004], ["S", "2a", 0, 0.3216, 0.904], ["S", "2a", 0, 0.701, 0.3787], ["S", "4b", 0.2576, 0.1479, 0.3563]], "relaxed_in": "r²SCAN", "starting_structure": "a guess, made by putting other elements into a known structure and scaling its cell"}, "values": {"net_doping_per_cm3": [1e+18, 1e+19, 1e+20, 1e+21], "seebeck_coefficient_microvolt_per_K": {"300 K": [-222, -79, -24, null], "600 K": [-316, -144, -48, null], "900 K": [-353, -194, -73, null]}, "seebeck_coefficient_with_scattering_by_density_of_states_microvolt_per_K": {"300 K": [-167, -39, -2, null], "600 K": [-252, -85, -6, null], "900 K": [-298, -125, -14, null]}, "seebeck_coefficient_by_axis_microvolt_per_K": {"a": {"300 K": [-222, -79, -24, null], "600 K": [-317, -144, -49, null], "900 K": [-352, -195, -74, null]}, "b": {"300 K": [-220, -78, -23, null], "600 K": [-314, -142, -47, null], "900 K": [-351, -192, -71, null]}, "c": {"300 K": [-222, -79, -24, null], "600 K": [-317, -144, -49, null], "900 K": [-357, -194, -74, null]}}, "conductivity_over_relaxation_time_1e18_per_ohm_m_s": {"300 K": [0.22, 1.9, 11, null], "600 K": [0.19, 1.7, 11, null], "900 K": [0.19, 1.6, 11, null]}, "conductivity_over_relaxation_time_by_axis_1e18_per_ohm_m_s": {"a": {"300 K": [0.19, 1.6, 10, null], "600 K": [0.17, 1.5, 10, null], "900 K": [0.17, 1.4, 9.6, null]}, "b": {"300 K": [0.23, 1.9, 11, null], "600 K": [0.2, 1.8, 11, null], "900 K": [0.19, 1.6, 11, null]}, "c": {"300 K": [0.24, 2.1, 13, null], "600 K": [0.21, 1.9, 13, null], "900 K": [0.21, 1.8, 12, null]}}, "undoped_seebeck_coefficient_microvolt_per_K": {"600 K": -480, "900 K": -316}, "undoped_seebeck_coefficient_with_scattering_by_density_of_states_microvolt_per_K": {"600 K": -607, "900 K": -395}, "undoped_seebeck_coefficient_by_axis_microvolt_per_K": {"a": {"600 K": -467, "900 K": -295}, "b": {"600 K": -441, "900 K": -308}, "c": {"600 K": -529, "900 K": -339}}, "undoped_conductivity_over_relaxation_time_1e18_per_ohm_m_s": {"600 K": 0.0032, "900 K": 0.065}, "undoped_conductivity_over_relaxation_time_by_axis_1e18_per_ohm_m_s": {"a": {"600 K": 0.0028, "900 K": 0.058}, "b": {"600 K": 0.0033, "900 K": 0.067}, "c": {"600 K": 0.0034, "900 K": 0.071}}, "undoped_carriers_of_each_sign_per_cm3": {"600 K": 1.4e+16, "900 K": 3.3e+17}, "fermi_level_above_the_conduction_band_bottom_eV": {"300 K": [0.01, 0.13, 0.45, null], "600 K": [-0.06, 0.1, 0.44, null], "900 K": [-0.13, 0.06, 0.42, null]}, "conductivity_mass_in_electron_masses": {"300 K": [0.13, 0.15, 0.25, null], "600 K": [0.15, 0.16, 0.25, null], "900 K": [0.16, 0.18, 0.26, null]}, "seebeck_mass_in_electron_masses": {"300 K": [0.12, 0.13, 0.17, null], "600 K": [0.12, 0.13, 0.17, null], "900 K": [0.13, 0.14, 0.18, null]}, "highest_power_factor_over_relaxation_time_1e10_W_per_m_K2_s": {"300 K": 1.3, "600 K": 3.6, "900 K": 6.5}, "doping_at_that_power_factor_per_cm3": {"300 K": 3e+18, "600 K": 1e+19, "900 K": 3e+19}, "seebeck_coefficient_at_that_power_factor_microvolt_per_K": {"300 K": -135, "600 K": -132, "900 K": -134}, "gap_of_these_bands_eV": 0.74}, "ground_state": {"method": "r²SCAN", "program": "dft", "energy_above_hull_meV_per_atom": 10, "magnetic_order": "none"}, "notes_on_the_results": {"notes": ["The bands are r²SCAN's, corrected by a fit to HSE06's own levels at 50 k-points. Near the edges the fit misses a point that is left out of it by about 16 meV, on average.", "The bands have a gap of 0.74 eV, against next to no gap or overlap in r²SCAN with spin–orbit coupling.", "Within 0.3 eV of their bottom, the conduction bands have minima at Γ (one valley).", "If the real crystal has a gap, even HSE06 may leave it too narrow or closed, since the structure was relaxed without one, which can move the bonds that set it.", "The undoped crystal's own electrons and holes change the coefficient by 10 μV/K or more up to 10¹⁸ per cm³ at 900 K, and the second set's often at heavier doping and lower temperature too. Those values hang on the gap, and on giving electrons and holes the same relaxation time.", "The undoped values hang on the gap, and the coefficient above all on the assumption that electrons and holes have the same relaxation time. At 600 K they hold only for a perfect crystal, since a real one's defects can outnumber so few carriers. At 300 K the gap is too wide for the sums to give them.", "A null Seebeck coefficient at one doping is where the Fermi level would lie over 0.5 eV beyond the gap, which wasn't calculated."]}, "run_times": {"this_property": ["r²SCAN+SOC single point with band energies, 7 runs (16 atoms, 160 k-points): from 45 s (bands at 8 k-points) to 1.7 min (bands at 73 k-points) on 16 vCPUs (AMD EPYC), summing to 6.9 min.", "Gaussian-process model of a hybrid's correction to the bands, 4 runs: 1 to 2 s each on 4 vCPUs (Intel Xeon), summing to 6 s.", "HSE06+SOC single point with band energies, 7 runs (16 atoms, 3×3×3 k-mesh, bands at 6 k-points, light settings): 2.1 to 2.6 min each on 32 vCPUs (AMD EPYC), summing to 16 min.", "BoltzTraP2, band interpolation and Boltzmann transport (16 atoms, 18 bands, 121 irreducible k-points): 9 s on 4 vCPUs (Intel Xeon).", "BoltzTraP2, band interpolation and search for valleys (16 atoms, 18 bands, 121 irreducible k-points): 6 s on 4 vCPUs (Intel Xeon).", "Together these used 11 vCPU-hours."]}}